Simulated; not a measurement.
{"formula": "Sr3(PO4)2", "space_group": "R-3m", "property": "the elastic constants, and the bulk, shear and Young's moduli", "method": {"name": "small strains, starting from the crystal as relaxed in rVV10", "program": "VASP 6.6.1", "run_in": "rVV10", "as_run": ["VASP strained the relaxed crystal, in rVV10."], "in_general": "The cell is strained slightly along each independent direction, its atoms are relaxed, and the elastic constants are read from the stresses, in the ground state's own method and magnetic order. The moduli are Hill's means for a dense polycrystal at 0 K. They say how a perfect crystal gives at first, and nothing of when it yields or breaks. Our DFT code, VASP or ABINIT gives the forces and stresses, and our own scripts fit the constants to them. Outside our DFT code they also relax the atoms, and they correct VASP's stress for its cutoff."}, "notes": ["VASP strained the relaxed crystal, in rVV10."], "values": {"bulk_modulus_in_GPa": 95, "shear_modulus_in_GPa": 47, "Young's_modulus_in_GPa": 120}, "structure": {"cell": {"a": 5.434, "c": 19.941}, "sites": [["Sr", "3a", 0, 0, 0], ["Sr", "6c", 0, 0, 0.2065], ["P", "6c", 0, 0, 0.4067], ["O", "6c", 0, 0, 0.329], ["O", "18h", 0.1568, 0.8432, 0.5667]], "relaxed_in": "rVV10", "starting_structure": "a measured one from the Crystallography Open Database"}, "notes_on_the_results": {"notes": ["Elastic constants in GPa (atoms relaxed under strains of about 1%, x along a and y in the plane of a and b): C₁₁ = 153, C₁₂ = 65.4, C₁₃ = 55.8, C₃₃ = 197, C₄₄ = 44.5, C₁₄ = −10.8.", "A polycrystal, by Hill's mean: bulk modulus 94.9 GPa, shear modulus 46.5 GPa, Young's modulus 120 GPa, Poisson's ratio 0.29."]}, "run_times": {"this_calculation": ["The learned potential PET-OMat, finite-difference Hessian to precondition DFT's relaxation, 5 runs (13 atoms): 8 to 12 s each on 4 vCPUs (AMD EPYC), summing to 55 s.", "VASP, rVV10 relaxation in a fixed cell for the elastic constants, 5 runs (13 atoms, 128 k-points): from 83 s (2 steps) to 5.9 min (4 steps) on 16 vCPUs, summing to 22 min.", "Together these used 5.9 vCPU-hours."]}}